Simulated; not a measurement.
{"material": "amorphous Ta₂₁La₁₉Al₇Te₅₃ oxide", "family": "optical oxide films and glasses", "design": {"base": "Te", "second": "Al", "second_percent": 7, "third": "Ta", "third_percent": 21, "fourth": "La", "fourth_percent": 19}, "nominal_atomic_percent": {"Al": 2.35, "La": 6.39, "O": 66.39, "Ta": 7.06, "Te": 17.82}, "method": "The learned potential PET-MAD-S 1.6 cooled 6 melts of about 101 atoms (starting temperature 3000 to 3700 K) at 66 to 80 K/ps, with its pressure corrected to DFT's, to 45% of their starting temperature, and then to 300 K in a few ps. r²SCAN+rVV10 then relaxed each glass's atoms and volume at 0 K. Springs kept the hot anions from pairing. So fast a quench leaves more disorder than a real glass has, and the composition may really crystallise or unmix. VASP then calculated the cells in r²SCAN+rVV10 at one k-point, without spin. A cell counts as relaxed if no force is over 0.15 eV/Å. A learned potential proposes how the ions follow a strain or a field, and directions in which it slides are pinned. That can leave one cell's modulus a fifth too high. The moduli are Voigt's averages, an upper bound. Neighbours are counted within 1.32 times the cation's usual distance to its three nearest anions, and their means are over the cations. The mean bond length averages each kind of bond's median. The formation energy is from the elements' crystals and molecules, whose runs had their own cutoff and k-meshes, with no correction. The electrons' responses are plain r²SCAN's. The spectrum is of independent electrons on a finer mesh, with the empty bands raised by HSE06's shift. Tauc's line is fitted where α is 30,000 to 200,000 per cm, and no gap is given where it ends well below the cells' lowest transitions. The index is at 633 nm, from ε∞ in a finite field, with that spectrum's dispersion.", "check_against_measurements": {"summary": "Against measurements on dense films and bulk glasses of oxides and oxynitrides, this method's mean error, and its root-mean-square error in a change, were: density 1% low and 5% (45 cases); Young's modulus 18% low and 21% (29 cases); index 1% high and 3% (34 cases); dielectric constant κ 3% low and 37% (76 cases); Tauc gap 13% low and 23% (31 cases, and 1 with no value). Over amorphous materials of all sorts, they were 1% high and 2% for 50 bond lengths, and 1% high and 13% for 53 coordination numbers. No formation energy or thermal conductivity was compared.", "properties": {"density": {"bar": "met", "least_change_taken_as_resolved": "12%"}, "Young's modulus": {"bar": "missed, with an error in a change of 21% (23% among films), against a bar of 11% and 64% for predicting no change", "least_change_taken_as_resolved": "26%"}, "refractive index": {"bar": "missed, with an error in a change of 4.1% among films, against a bar of 3.5% and 19% for predicting no change", "least_change_taken_as_resolved": "7%"}, "dielectric constant κ": {"bar": "missed, with an error in a change of 37% (45% among films), against a bar of 15% and 90% for predicting no change", "least_change_taken_as_resolved": "57%"}, "Tauc gap": {"bar": "missed, with an error in a change of 23%, against a bar of 9% and 39% for predicting no change", "least_change_taken_as_resolved": "26%"}, "mean bond length": {"bar": "missed, with an error in a change of 2.7% among films, against a bar of 2% and 22% for predicting no change", "least_change_taken_as_resolved": "4%"}, "mean coordination number": {"bar": "missed, with an error in a change of 13% (15% among films), against a bar of 10% and 69% for predicting no change", "least_change_taken_as_resolved": "17%"}}}, "density_g_per_cm3": {"mean": 5.849, "standard_error": 0.032, "cells": 6}, "youngs_modulus_gpa": {"mean": 54.735, "standard_error": 3.384, "cells": 5}, "refractive_index": {"mean": 2.045, "standard_error": 0.005, "cells": 4}, "static_dielectric_constant": {"mean": 17.8, "standard_error": 1.283, "cells": 4}, "tauc_gap_ev": {"mean": 3.899, "standard_error": 0.069, "cells": 4}, "mean_coordination": {"mean": 5.039, "standard_error": 0.059, "cells": 6}, "mean_bond_length_angstrom": {"mean": 2.116, "standard_error": 0.011, "cells": 6}, "formation_energy_ev_per_atom": {"mean": -2.187, "standard_error": 0.008, "cells": 6}, "reuss_lower_bound_on_youngs_modulus_gpa": 43.853, "neighbours": {"Al": {"O": {"number": 4.5, "median_distance_angstrom": 1.788}}, "La": {"O": {"number": 8.0, "median_distance_angstrom": 2.549}}, "O": {"Al": {"number": 0.156, "median_distance_angstrom": 1.788}, "La": {"number": 0.774, "median_distance_angstrom": 2.549}, "Ta": {"number": 0.625, "median_distance_angstrom": 1.978}, "Te": {"number": 0.995, "median_distance_angstrom": 1.919}}, "Ta": {"O": {"number": 5.86, "median_distance_angstrom": 1.978}}, "Te": {"O": {"number": 3.713, "median_distance_angstrom": 1.919}}}, "spectrum": {"note": "Near and below the gap it includes the defect states that so fast a quench leaves.", "photon_energy_ev": [2.9, 3.4, 3.9, 4.4, 4.9, 5.4, 5.9, 6.4, 6.9], "epsilon_2": [0.0, 0.0, 0.027, 0.374, 1.211, 2.323, 3.653, 4.485, 4.909]}, "notes_on_the_results": {"remarks": ["Cell 3 gave no elastic constants. They came out unstable, which this method's noise can cause.", "HSE06's highest filled and lowest empty levels at Γ, which may be a defect's, lie 3.90, 3.98, 4.09, 3.78 eV apart in the cells. It puts the six levels on each side of the gap 0.92 eV further apart, on average, than r²SCAN does.", "Tauc's line is fitted to the cells' mean r²SCAN spectrum of independent electrons, raised by that much, where α is 30,000 to 200,000 cm⁻¹. α first reaches 10,000 cm⁻¹ at 4.20 eV and 100,000 cm⁻¹ at 4.85 eV.", "The cells' own indices are 2.056, 2.051, 2.032, 2.040, and those cells' mean density is 5.853 g/cm³."]}, "run_times": ["melt and quench on the learned potential PET-MAD-S 1.6 (with VASP's single points, to correct its pressure), 6 runs (101 to 102 atoms): 3,785 to 9,733 s each on 4 vCPUs (AMD EPYC, Intel Xeon).", "r²SCAN+rVV10 relaxation in VASP, 6 runs (101 to 102 atoms): 775 to 3,683 s each on 16 vCPUs (AMD EPYC, Intel Xeon).", "r²SCAN response to a field in VASP, 4 runs (101 atoms): 2,128 to 4,049 s each on 16 vCPUs (AMD EPYC, Intel Xeon).", "r²SCAN+rVV10 force constants in VASP, 4 runs (101 atoms): 911 to 1,206 s each on 16 vCPUs (AMD EPYC).", "r²SCAN+rVV10 elastic constants in VASP, 5 runs (101 to 102 atoms): 1,471 to 2,557 s each on 16 vCPUs (AMD EPYC, Intel Xeon).", "HSE06 levels in VASP, 4 runs (101 atoms): 305 to 413 s each on 16 vCPUs (AMD EPYC, Intel Xeon).", "r²SCAN optical spectrum in VASP, 4 runs (101 atoms): 1,098 to 1,522 s each on 16 vCPUs (AMD EPYC, Intel Xeon).", "r²SCAN+rVV10 elastic constants in VASP, with no result: 1,980 s on 16 vCPUs (AMD EPYC)."]}